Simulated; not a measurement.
{"material": "Im-3m W(100) on P4/mmm TiAlN₂(001) [rock salt (100)]", "family": "joints between two conductors", "design": {"substrate": "TiAlN2", "film": "W", "fit": 1}, "method": "One abrupt interface between two stoichiometric slabs in vacuum, at 0 K, with the film strained to the substrate. Indices are on the axes of each space group's standard setting. Each crystal was relaxed beforehand in r²SCAN+rVV10 in VASP. The learned potential PET-MAD ranked its faces and endings, and with D3 chose the arrangement, and but for magnetic metals and some other magnets set the film's thinning and inner displacements and each slab's far face, which DFT holds as they are. r²SCAN+rVV10 in our DFT code (PAW, 480 eV, dipole correction) relaxed up to 6 Å on each side of the interface, and the same atoms of each slab alone, for up to three pairs of endings. The values are those of the pair with the highest work of separation less the cost of its two cuts, which is the potential's less what the bare slabs gain in DFT. That pair's bare film is then compared, by its shape, with a table, made once beforehand, of the substrates that this library's calculations relaxed for the same cut of its face. Here the most like of them lies clearly above the lowest in a cell that tiles this one, of those with no more paired anions. So the film is also started from that lowest slab, strained to fit, and relaxed and run in the same way as the search's. It ends 0.12 J/m² lower, so the work of separation, the film's bare levels and the contact potential are that film's.", "check_against_measurements": {"summary": "The works were compared with published values for 30 pairs. The 6 pairs of solid elements, whose values rest on estimated surface energies, were 0.27 J/m² off (root mean square), but the 24 of a metal on a carbide, nitride or boride, mostly measured as liquid drops and then raised by 28% (the median by which the solid metals' calculated surface energies exceed their liquids' measured surface tensions), were 1.3 J/m² too high on average, and their differences hardly beat predicting none (1.15 against 1.26 J/m²). The work functions of 41 faces, nearly all of elements, were 0.31 eV off, and 0.11 eV too low on average. Works between other compounds, and the distance, are unchecked. About a fifth of the library was added after this comparison: most of its magnets, ordered alloys and semimetals, every crystal of over 24 atoms, and those with Pr, Nd or a noble gas.", "properties": {"work of separation": {"bar": "missed, with an error in a change of 1.18 J/m², against a bar of 0.45 and 1.44 for predicting no change", "least_change_taken_as_resolved": "1.45 J/m²"}, "contact potential": {"bar": "missed, with an error in a change of 0.41 eV, against a bar of 0.30 and 0.82 for predicting no change", "least_change_taken_as_resolved": "0.45 eV"}}}, "warnings": ["Under this face, TiAlN₂'s ordered cell has planes with unlike shares of Al and Ti, where a random alloy's are alike. So its bare levels and the values belong to this ordering and ending, and needn't be the alloy's.", "TiAlN₂ is a small ordered cell, which stands for a crystal whose mixed atoms are usually disordered.", "Nothing tests how far the two crystals would react in time, or whether this interface could be grown. Other faces, endings or oxygen contents can give very different values."], "caution": "Some of these results are doubtful; see the notes after them.", "substrate": {"formula": "TiAlN2", "space_group": "P4/mmm", "lattice_lengths_A": [2.923, 2.923, 4.207], "face": "(001)", "cells_in_the_ending": 1, "outer_planes_before_relaxing": "TiN, AlN at 2.1 Å", "on_the_relaxed_bare_face": "each element's outermost atom lies at a depth of 0.0 Å for N, 0.0 Å for Ti and 2.1 Å for Al", "bare_work_function_eV": 1.65}, "film": {"formula": "W", "space_group": "Im-3m", "lattice_lengths_A": [3.159, 3.159, 3.159], "face": "(100)", "cells_in_the_ending": 1, "outer_planes_before_relaxing": "W, W at 1.6 Å", "note": "The lattice lengths are the unstrained crystal's, and the bare levels the strained film's.", "bare_work_function_eV": 4.37}, "fit": "4 cells of W(100) on 5 of TiAlN₂(001), with [010] along [120], in 42.7 Å² and 92 atoms; the film is strained by +3.5% and +3.5% in the plane and −2.4% along its normal", "values": {"work_of_separation_J_per_m2": 3.76, "shortest_distance_across_A": 2.27, "contact_potential_eV": 2.72}, "standard_errors": {}, "definitions": {"work_of_separation_J_per_m2": "The energy to part the interface into two relaxed slabs, with the film still strained.", "shortest_distance_across_A": "The shortest distance between an atom of the substrate and one of the film.", "contact_potential_eV": "The film's work function less the substrate's, on the bare faces that join."}, "search": ["the learned potential PET-MAD, with D3's dispersion, relaxed 32 placings of 2 pairs of endings, and has a work of separation of 3.54 J/m² for this one, against its own bare slabs", "TiAlN₂ ends, before relaxing and in one cell of its face, in TiN, AlN at 2.1 Å", "TiAlN₂'s indices are on its ordered cell's axes, and its (001) is the (100) face of its parent rock salt"], "other_endings": ["with TiAlN₂ ending in AlN, TiN at 2.1 Å, the search's own cells rank 0.96 J/m² behind in the same DFT, and that pair was taken no further"], "bonding": "shortest distance across 2.27 Å (W–N, the film's atom first); contacts within 1.17 times their covalent radii and 0.7 Å of both atoms' shortest: W–N 9.4 per nm² at 2.27 Å, W–Ti 30.4 per nm² at 2.57–3.31 Å", "structure": {"cell_A": [[2.923, 5.847, 0.0], [-5.847, 2.923, 0.0], [0.0, 0.0, 38.4]], "symbols": "Al N Ti N Al N Ti N Al N Ti N Al N Ti N Al N Ti N Al N Ti N Al N Ti N Al N Ti N Al N Ti N Al N Ti N Al N Ti N Al N Ti N Al N Ti N Al N Ti N Al N Ti N W W W W W W W W W W W W W W W W W W W W W W W W W W W W W W W W", "substrate_atoms": 60, "positions_from_the_learned_potential_A": [[-2.92, 2.93, 7.65], [-1.47, 4.39, 7.57], [-1.46, 4.38, 9.73], [-2.92, 2.92, 9.73], [-2.92, 2.92, 11.81], [-1.46, 4.39, 11.81], [-1.47, 4.37, 13.9], [-2.93, 2.92, 13.87], [-2.95, 2.94, 16.04], [-1.5, 4.35, 15.94], [-1.39, 4.36, 18.09], [-2.95, 2.9, 18.06], [-2.92, 5.85, 7.65], [-1.47, 7.31, 7.57], [-1.46, 7.31, 9.73], [-2.92, 5.85, 9.73], [-2.92, 5.85, 11.81], [-1.46, 7.31, 11.81], [-1.47, 7.32, 13.9], [-2.92, 5.84, 13.87], [-2.94, 5.82, 16.04], [-1.49, 7.34, 15.95], [-1.48, 7.24, 18.1], [-2.9, 5.81, 18.06], [-0.0, 0.0, 7.65], [-4.39, 4.39, 7.57], [-4.39, 4.38, 9.73], [2.92, 5.85, 9.73], [0.0, 0.0, 11.81], [-4.39, 4.39, 11.81], [-4.38, 4.38, 13.9], [-0.0, 0.0, 13.87], [-5.83, 2.95, 16.04], [-4.38, 4.38, 15.99], [-4.38, 4.38, 18.41], [-0.02, 0.03, 18.05], [-0.0, 2.93, 7.65], [1.46, 4.39, 7.57], [1.46, 4.38, 9.73], [-0.0, 2.92, 9.73], [0.0, 2.92, 11.81], [1.46, 4.39, 11.81], [1.48, 4.37, 13.9], [0.01, 2.92, 13.87], [0.03, 2.91, 16.03], [1.5, 4.35, 15.95], [1.49, 4.45, 18.09], [0.04, 2.95, 18.05], [-0.0, 5.85, 7.65], [-1.47, 1.46, 7.57], [-1.46, 1.46, 9.73], [-0.0, 5.85, 9.73], [0.0, 5.85, 11.81], [-1.46, 1.46, 11.81], [-1.45, 1.47, 13.9], [0.0, 5.85, 13.89], [0.0, 5.85, 15.89], [-1.43, 1.5, 15.95], [-1.53, 1.48, 18.09], [0.0, 5.84, 17.72], [-4.38, 4.39, 30.83], [0.74, 3.66, 29.53], [-4.38, 4.39, 27.9], [0.73, 3.65, 26.4], [-4.38, 4.38, 24.82], [0.73, 3.65, 23.32], [-4.38, 4.38, 21.71], [-0.62, 0.46, 20.24], [-2.91, 7.31, 30.83], [-0.73, 0.73, 29.53], [-2.92, 7.31, 27.9], [-0.73, 0.73, 26.4], [-2.92, 7.31, 24.83], [-0.72, 0.72, 23.32], [-2.92, 7.31, 21.76], [0.47, 3.55, 20.24], [-1.45, 2.93, 30.83], [-2.19, 5.12, 29.53], [-1.46, 2.93, 27.9], [-2.19, 5.12, 26.4], [-1.46, 2.92, 24.83], [-2.19, 5.12, 23.32], [-1.46, 2.92, 21.76], [-3.38, 2.29, 20.24], [0.01, 5.85, 30.83], [-3.65, 2.2, 29.53], [0.0, 5.85, 27.9], [-3.65, 2.19, 26.4], [0.0, 5.85, 24.83], [-3.65, 2.2, 23.32], [0.01, 5.85, 21.7], [-2.29, 5.38, 20.24]], "relaxed_positions_A": [[-2.92, 2.93, 7.65], [-1.47, 4.39, 7.57], [-1.46, 4.38, 9.73], [-2.92, 2.92, 9.73], [-2.92, 2.92, 11.81], [-1.46, 4.39, 11.81], [-1.48, 4.37, 13.91], [-2.93, 2.92, 13.87], [-2.95, 2.93, 16.07], [-1.49, 4.35, 15.97], [-1.4, 4.37, 18.19], [-2.96, 2.91, 18.08], [-2.92, 5.85, 7.65], [-1.47, 7.31, 7.57], [-1.46, 7.31, 9.73], [-2.92, 5.85, 9.73], [-2.92, 5.85, 11.81], [-1.46, 7.31, 11.81], [-1.48, 7.33, 13.91], [-2.92, 5.84, 13.87], [-2.93, 5.82, 16.07], [-1.49, 7.34, 15.97], [-1.47, 7.25, 18.19], [-2.91, 5.81, 18.08], [-0.0, 0.0, 7.65], [-4.39, 4.39, 7.57], [-4.39, 4.38, 9.73], [2.92, 5.85, 9.73], [0.0, 0.0, 11.81], [-4.39, 4.39, 11.81], [-4.39, 4.38, 13.9], [-0.01, 0.0, 13.87], [-5.84, 2.95, 16.07], [-4.38, 4.38, 16.01], [-4.38, 4.39, 18.44], [-0.02, 0.03, 18.08], [-0.0, 2.93, 7.65], [1.46, 4.39, 7.57], [1.46, 4.38, 9.73], [-0.0, 2.92, 9.73], [0.0, 2.92, 11.81], [1.46, 4.39, 11.81], [1.48, 4.37, 13.91], [0.0, 2.93, 13.87], [0.03, 2.91, 16.07], [1.49, 4.35, 15.97], [1.47, 4.45, 18.19], [0.03, 2.94, 18.08], [-0.0, 5.85, 7.65], [-1.47, 1.46, 7.57], [-1.46, 1.46, 9.73], [-0.0, 5.85, 9.73], [0.0, 5.85, 11.81], [-1.46, 1.46, 11.81], [-1.44, 1.48, 13.91], [-0.0, 5.85, 13.9], [-0.0, 5.85, 15.94], [-1.43, 1.49, 15.97], [-1.52, 1.47, 18.19], [0.0, 5.85, 17.79], [-4.38, 4.39, 30.93], [0.73, 3.66, 29.63], [-4.38, 4.39, 27.99], [0.73, 3.65, 26.5], [-4.38, 4.38, 24.92], [0.72, 3.65, 23.41], [-4.38, 4.38, 21.75], [-0.56, 0.32, 20.27], [-2.92, 7.31, 30.93], [-0.73, 0.73, 29.63], [-2.92, 7.31, 27.99], [-0.73, 0.73, 26.5], [-2.92, 7.31, 24.96], [-0.73, 0.72, 23.41], [-2.92, 7.31, 21.96], [0.32, 3.48, 20.27], [-1.45, 2.92, 30.93], [-2.19, 5.12, 29.63], [-1.46, 2.92, 27.99], [-2.19, 5.12, 26.5], [-1.46, 2.92, 24.97], [-2.19, 5.12, 23.41], [-1.46, 2.92, 21.96], [-3.24, 2.37, 20.27], [0.01, 5.85, 30.93], [-3.65, 2.19, 29.63], [0.0, 5.85, 27.99], [-3.65, 2.19, 26.5], [0.0, 5.85, 24.92], [-3.65, 2.19, 23.41], [0.0, 5.85, 21.75], [-2.36, 5.52, 20.27]], "largest_force_eV_per_A": 0.073}, "notes_on_the_results": {"warnings": ["The joined cell is the search's own, and wasn't started again from the lower bare film, so it may not be the lowest. A lower one would have a higher work, and could have another line-up and dipole.", "The comparison with measurements had each search's own bare slabs and joined cell, so it doesn't test a work that is found this way."]}, "run_times": ["structure search with the learned potential PET-MAD and D3 (92 atoms): 122 s on 16 vCPUs (AMD EPYC).", "r²SCAN+rVV10 relaxation of a slab in our DFT code, 5 runs (32 to 92 atoms): 44 to 474 s each on 16 vCPUs (AMD EPYC, Intel Xeon).", "r²SCAN+rVV10 single point of a slab in our DFT code, 5 runs (32 to 92 atoms): 18 to 181 s each on 16 vCPUs (AMD EPYC, Intel Xeon).", "r²SCAN+rVV10 relaxation of the film that starts from the table's slab in our DFT code (32 atoms): 60 s on 16 vCPUs (Intel Xeon).", "r²SCAN+rVV10 single point of the film that starts from the table's slab in our DFT code (32 atoms): 55 s on 16 vCPUs (Intel Xeon)."]}